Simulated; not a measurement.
{"property": "core-level binding energies and their shifts (XPS)", "surface": "bare Ge(100), with buckled dimers (p(2×2))", "species": "What this step leaves on the surface.", "step": "Dissociative adsorption, on bare Ge(100), with buckled dimers (p(2×2)): InMe₃ dissociates at its bond to Me", "equation": "InMe₃ → InMe₂* + Me*", "notation": "A star marks what is bound to the surface. Me is methyl.", "molecules": ["InMe₃, trimethylindium (TMIn)"], "structure_from": "r²SCAN+rVV10 in our DFT code relaxed it, after a search with a learned potential. In that functional the step's energy is -2.52 eV, where a negative one is downhill. That doesn't show that the step occurs, and the product may have lower forms.", "series": ["Core levels after a step on several surfaces: InMe₃ dissociates at its bond to Me, changing the surface", "Core levels after a step on bare Ge(100), with buckled dimers (p(2×2)): MMe₃ dissociates at its bond to Me, changing the central atom M", "Core levels after a step on bare Ge(100), with buckled dimers (p(2×2)): InMe₃ loses one Me after another, the first as it arrives from the gas, changing the number of ligands already lost"], "slab": "The slab was cut from the bulk crystal, with 7 atomic layers and an H-capped back. The lowest 2 layers and their H are held. Here its cell has 56 Ge, 25 H, In and 3 C in all, on 1.28 nm², which makes 0.78 of the added species per nm². The p(2×2) buckling stands in for the real face's closely related c(4×2).", "definition": "A binding energy is the energy that takes one electron out of that atom's core shell, with the other electrons relaxed and the nuclei held, as in the main line of an X-ray photoelectron spectrum (XPS). It counts from the clean face's vacuum level, with the substrate's own lines held where they are on the clean face, as spectra are aligned in practice. A measured spectrum counts from the sample's Fermi level, and so lies several eV lower, so it's the distances between the lines here, the substrate's included, that compare with one. A shift is this line less the other, so that a positive one is a higher binding energy. Its initial-state part is the change in the depth of the shell's Kohn–Sham level without a hole, and its final-state part is the rest, which is negative where the hole is better screened. Satellites, multiplets and vibrations are left out.", "method": "Plane-wave PAW DFT in VASP 6.6.1, in r²SCAN, HSE06 and PBEsol, all on that one structure, with a cutoff of 450 eV, real-space projectors, Gaussian smearing of 0.05 eV, a shifted 2×2 mesh, and the Coulomb kernel cut off across the vacuum. The PAW files are Ge_d, H, In_d and C. Each energy is the difference of two self-consistent total energies, with and without the hole (ΔSCF). The hole is spherical and has no spin, and the rest of the core is frozen. The runs have no spin. The electron leaves the slab. Our own classical correction turns the thin slab, with a hole in every cell, into a thick solid with one hole. It treats the hole as a charge in a layered dielectric (after Komsa and Pasquarello, Phys. Rev. Lett. 110, 095505, 2013), whose permittivity is the slab's own answer to a field in r²SCAN. With a hole the bands' fillings are held, with few or no empty bands, so VASP's warnings of too few bands and of their order are expected. The energy is minimised until a step gains under 3 meV, or for at most 16 steps (twice, if those still gain over 30), in PBEsol from the ground state's orbitals, and then in each other functional from the last one's. That aims at the state which grows out of the ground state, though where the hole pulls an empty level down, electrons can drift into it. Ge's 3d shell is in the valence, so a hole in its 3p shell stands in for one in 3d. HSE06 took one point of that mesh, plus r²SCAN's change from there to the whole mesh. Charges are Bader's, from critic2, and count the hole's own. They're only a rough guide to a shift, since a hole makes its atom's basin swell, and the border between two atoms of one element moves easily. So a species' gain of Bader electrons overstates what the hole draws from the slab, most of all where its atom is bonded to the surface. A bond here is a distance within about 0.4 Å of the sum of two covalent radii.", "scale": "The calculation gives only differences, so each functional is made to match one measured line of each element, which no shift depends on: In 3d5/2 at 443.9 eV from the Fermi level in indium (as given by the X-Ray Data Booklet), with HSE06 made to match r²SCAN on InMe3 gas instead; C 1s at 290.84 eV in CH4 gas (as given by Wang and Chong, 2025); Ge 3d5/2 at 36.85 eV in GeH4 gas (our estimate from the unresolved doublet's 36.9 eV in Perry and Jolly, 1973, on a later calibration). ", "known_errors": "Our lab check was on bare and ended faces of Si, Ge, diamond and SiC, small organic molecules on Si and Ge, and bare III–V faces. r²SCAN missed 31 measured shifts between two lines of one element in one sample by 0.12 eV on average, or 25% of their mean size (HSE06 by 0.12 eV and PBEsol by 0.14 eV), and by 0.6 at most, and had the right sign in 24 of the 25 of 0.2 eV or more. It missed 6 distances between lines of unlike elements by 0.17 eV on average, or 0.06% (HSE06 by 0.16 eV and PBEsol by 0.24 eV), and by 0.3 at most. In a change of those from one species or surface to another it missed by 0.23 eV, or 25% of the changes' mean size. That met our own marks. It had no case like this one, with such a species on this sort of substrate, so these values' errors may be larger. The scale of In is set in a metallic crystal, and carries over to other materials less well. On such scales r²SCAN's binding energies of gases were off from measurements by -0.1 to +0.1 eV for Sn, -1.2 to -0.3 eV for Ti, -1.1 to -0.3 eV for Cr, +0.3 to +0.4 eV for Fe and +0.2 to +0.9 eV for Co (at most 0.3%), and no other element was tested. A distance between such a line and another element's has that error too, and shifts between like compounds should be surer. On the molecules by which we chose the PAW files, r²SCAN's shifts differed on average from those of all-electron PySCF, whose whole core relaxes, by 0.04 eV for In (2%; 3 molecules; 0.08 eV in the final-state part alone), 0.05 eV for C (1%; 10 molecules; 0.03 eV in the final-state part alone) and 0.04 eV for Ge (1%; 5 molecules; 0.10 eV in the final-state part alone). In tests on a few insulators and semiconductors, a line moved by 0.03 eV on average and 0.16 at most with the holes twice as far apart, at the same coverage (21 holes, in PBEsol); by 0.03 eV on average and 0.10 at most with a thicker slab (9 holes, in PBEsol); by 0.01 eV on average and 0.08 at most with a finer k-mesh (15 holes, in PBEsol); by 0.03 eV on average and 0.13 at most with a cutoff of 600 eV and exact projectors (9 holes, in r²SCAN). No shift of a surface species from a free molecule was checked against measurements, and such a one also has the error of the face's vacuum level. The lines are for this coverage, and include the field of the species in the other cells. In three PBEsol tests outside metals, a quarter of the coverage moved a line by 0.14 to 0.37 eV, or 14 to 27% of the species' change to the vacuum level. A line also depends on its structure: bonds 0.02 Å shorter moved one molecule's Hf 4f by 0.22 eV.", "substrate": {"about": "Its own lines are of a hole on one atom near the clean slab's middle, which is only 4 Å under its outermost atoms, moved by their initial-state shifts to the mean of that element's atoms there.", "binding_energy_eV": {"Ge 3d5/2": {"r²SCAN": 33.8, "HSE06": 33.82, "PBEsol": 33.82}}, "standard_deviation_of_those_atoms'_levels_in_r²SCAN_eV": {"Ge": 0.07}, "electronic_permittivity_in_the_slab's_middle_in_r²SCAN": 15.9, "change_of_the_vacuum_level_from_the_clean_face's_in_r²SCAN_eV": -0.26}, "lines": [{"line": "In 3d5/2", "atom": "In1", "which_is": "In in C2H6In, bonded to 2 C, and to 2 Ge of the surface", "atoms_like_it_with_itself": 1, "bond_lengths_ang": {"C": [2.17, 2.17], "surface Ge": [2.74, 2.95]}, "height_over_the_clean_face's_outermost_heavy_atom_ang": 1.8, "binding_energy_eV": {"r²SCAN": 448.6, "HSE06": 448.54, "PBEsol": 448.56}, "shifts": [{"from": "free InMe3's In bonded to 3 C", "eV": {"r²SCAN": -1.89, "HSE06": -1.95, "PBEsol": -1.95}, "initial-state_part_in_r²SCAN_eV": 0.57, "final-state_part_in_r²SCAN_eV": -2.46}], "in_r²SCAN": {"bader_charge_without_and_with_the_hole_e": [1.0, 1.15], "species'_gain_of_bader_electrons_with_the_hole": 0.6, "correction_for_the_hole's_images_already_included_eV": 2.52}}, {"line": "C 1s", "atom": "C2", "which_is": "C in CH3, bonded to 3 H, and to Ge of the surface", "atoms_like_it_with_itself": 1, "bond_lengths_ang": {"H": [1.09, 1.09, 1.09], "surface Ge": [1.97]}, "height_over_the_clean_face's_outermost_heavy_atom_ang": 1.4, "binding_energy_eV": {"r²SCAN": 288.61, "HSE06": 288.59, "PBEsol": 288.61}, "shifts": [{"from": "free InMe3's C bonded to 3 H and In", "eV": {"r²SCAN": -0.74, "HSE06": -0.8, "PBEsol": -0.87}, "initial-state_part_in_r²SCAN_eV": 1.07, "final-state_part_in_r²SCAN_eV": -1.81}], "in_r²SCAN": {"bader_charge_without_and_with_the_hole_e": [-0.3, -1.2], "species'_gain_of_bader_electrons_with_the_hole": 0.42, "correction_for_the_hole's_images_already_included_eV": 2.5}}, {"line": "C 1s", "atom": "C3", "which_is": "C in C2H6In, bonded to 3 H and In", "atoms_like_it_with_itself": 2, "bond_lengths_ang": {"H": [1.09, 1.09, 1.09], "In": [2.17]}, "height_over_the_clean_face's_outermost_heavy_atom_ang": 1.9, "binding_energy_eV": {"r²SCAN": 287.9, "HSE06": 287.89, "PBEsol": 287.98}, "shifts": [{"from": "free InMe3's C bonded to 3 H and In", "eV": {"r²SCAN": -1.45, "HSE06": -1.5, "PBEsol": -1.49}, "initial-state_part_in_r²SCAN_eV": 0.5, "final-state_part_in_r²SCAN_eV": -1.95}], "in_r²SCAN": {"bader_charge_without_and_with_the_hole_e": [-0.29, -1.2], "species'_gain_of_bader_electrons_with_the_hole": 0.3, "correction_for_the_hole's_images_already_included_eV": 2.62}}, {"line": "Ge 3d5/2", "atom": "Ge4", "which_is": "surface Ge bonded to 3 Ge, and to In of the species", "atoms_like_it_with_itself": 2, "bond_lengths_ang": {"Ge": [2.47, 2.51, 2.51], "species In": [2.74]}, "height_over_the_clean_face's_outermost_heavy_atom_ang": -0.2, "binding_energy_eV": {"r²SCAN": 33.28, "HSE06": 33.32, "PBEsol": 33.37}, "shifts": [{"from": "the substrate's own line", "eV": {"r²SCAN": -0.52, "HSE06": -0.5, "PBEsol": -0.45}, "initial-state_part_in_r²SCAN_eV": -0.53, "final-state_part_in_r²SCAN_eV": 0.01}], "in_r²SCAN": {"bader_charge_without_and_with_the_hole_e": [-0.17, -0.45], "range_of_the_like_atoms'_initial-state_shifts_from_this_one_eV": [0.0, 0.11], "correction_for_the_hole's_images_already_included_eV": 2.3}}, {"line": "Ge 3d5/2", "atom": "Ge5", "which_is": "surface Ge bonded to 3 Ge, and to C of the species", "atoms_like_it_with_itself": 1, "bond_lengths_ang": {"Ge": [2.46, 2.47, 2.51], "species C": [1.97]}, "height_over_the_clean_face's_outermost_heavy_atom_ang": -0.4, "binding_energy_eV": {"r²SCAN": 33.86, "HSE06": 33.91, "PBEsol": 33.87}, "shifts": [{"from": "the substrate's own line", "eV": {"r²SCAN": 0.06, "HSE06": 0.08, "PBEsol": 0.05}, "initial-state_part_in_r²SCAN_eV": -0.09, "final-state_part_in_r²SCAN_eV": 0.15}], "in_r²SCAN": {"bader_charge_without_and_with_the_hole_e": [0.42, 0.1], "correction_for_the_hole's_images_already_included_eV": 2.3}}], "agreement_of_the_functionals": {"shifts_whose_sign_they_agree_on": 4, "shifts_whose_sign_they_disagree_on": 0, "other_shifts_within_0.1_eV_of_zero_in_one_or_more": 1, "their_mean_span": "0.06 eV, or 7% of the shifts' mean size"}, "clean_face's_top_atoms'_binding_energies_in_r²SCAN_eV": ["Ge bonded to 3 Ge, 0.0 Å deep: 33.29", "Ge bonded to 4 Ge, 1.6 Å deep: 33.65", "Ge bonded to 3 Ge, 0.8 Å deep: 33.86"], "structure": {"about": "In Å, with z along the outward normal. The atoms with lines are numbered, and the rest of the species and the slab's nearest atoms follow.", "cell_ang": [[11.313, 0.0, 0.0], [0.0, 11.313, 0.0], [0.0, 0.0, 24.0]], "atoms": ["In1 0.00 0.00 0.00", "C2 1.62 -4.12 -0.40", "C3 -1.19 1.81 0.15", "Ge4 -0.74 -1.67 -2.04", "Ge5 0.99 -3.49 -2.16", "C 1.17 -0.94 1.57", "H 0.72 -1.89 1.86", "H 1.20 -0.28 2.44", "H 2.19 -1.11 1.22", "H 2.35 -4.92 -0.54", "H 0.78 -4.50 0.17", "H 2.09 -3.30 0.14", "H -2.18 1.60 0.55", "H -0.67 2.51 0.81", "H -1.29 2.26 -0.84", "Ge 2.89 -2.67 -3.50", "Ge 0.27 0.01 -3.55", "Ge 0.13 -5.41 -3.44", "Ge -2.59 -2.78 -3.31", "Ge 1.95 1.01 -1.98", "Ge -2.81 -8.40 -3.41", "Ge -4.51 -9.32 -1.79", "Ge -2.00 -6.24 -2.60"]}, "run_times": ["the ground state of a slab in VASP, in PBEsol and then r²SCAN, with its answer to a field (85 atoms): 1,338 s on 16 vCPUs (AMD EPYC).", "the ground state of a slab in VASP, in PBEsol and then r²SCAN and then HSE06 (85 atoms): 2,956 s on 16 vCPUs (AMD EPYC).", "a core hole of a slab in VASP, in PBEsol and then r²SCAN, 5 runs (85 atoms): 493 to 778 s each on 16 vCPUs (AMD EPYC, Intel Xeon).", "a core hole of a slab in VASP, in PBEsol and then r²SCAN and then HSE06, 5 runs (85 atoms): 1,373 to 2,988 s each on 16 vCPUs (AMD EPYC, Intel Xeon)."]}